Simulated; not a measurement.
{"formula": "RbB3O5", "space_group": "P2_12_12_1", "property": "infrared spectrum", "method": {"name": "r²SCAN, from the harmonic vibrations at Γ and the Born charges", "program": "dft", "known_error": "In our tests of r²SCAN on 200 measured infrared and Raman lines of 41 crystals, half of the frequencies were within 1.6% and nine in ten within 7%, soft ones worst, but no intensity was compared with a measurement."}, "notes": ["By symmetry, the optical modes are 27A, seen in Raman spectra alone; and 26B1 + 26B2 + 26B3, seen in both Raman and infrared spectra.", "Only a few kinds of bond are examined in naming a mode's motion, so it may also stretch others.", "The lines are at their harmonic, transverse frequencies. Stability away from Γ wasn't calculated. Intensities are areas, averaged over directions and for a mole of the formula as it's written. A relative one has the largest as 100, and is null where symmetry forbids the line. Brackets give the direction of the field that is absorbed. Only the main shares of the kinetic energy are given.", "The remaining notes are on the crystal's structure and ground state.", "The gap in r²SCAN is typically 20 to 30% too narrow, by our tests."], "caution": "Some of these results are doubtful; see the notes after them.", "structure": {"cell": {"a": 6.226, "b": 8.461, "c": 8.735}, "sites": [["Rb", "4a", 0.134, 0.1566, 0.3964], ["B", "4a", 0.128, 0.21, 0.7974], ["B", "4a", 0.1315, 0.4996, 0.7563], ["B", "4a", 0.2149, 0.3805, 0.0087], ["O", "4a", 0.0909, 0.061, 0.7435], ["O", "4a", 0.1292, 0.3357, 0.6997], ["O", "4a", 0.1736, 0.2298, 0.9515], ["O", "4a", 0.2175, 0.5072, 0.9131], ["O", "4a", 0.2359, 0.3946, 0.1628]], "relaxed_in": "r²SCAN", "starting_structure": "a measured one from the Crystallography Open Database"}, "values": {"infrared_active_lines": 78, "strongest_line_cm-1": 964, "its_intensity_km_per_mol": 771, "total_intensity_km_per_mol": 7393, "highest_polar_longitudinal_frequency_cm-1": 1497, "lines": [{"frequency_cm-1": 43, "symmetry": "A", "relative_intensity": null, "raman_active": true, "kinetic_energy": "Rb 89%"}, {"frequency_cm-1": 53, "symmetry": "A", "relative_intensity": null, "raman_active": true, "kinetic_energy": "Rb 48%, O 42%"}, {"frequency_cm-1": 58, "symmetry": "B3 (∥ a)", "relative_intensity": 1, "raman_active": true, "kinetic_energy": "Rb 86%"}, {"frequency_cm-1": 63, "symmetry": "B2 (∥ b)", "relative_intensity": 0, "raman_active": true, "kinetic_energy": "Rb 98%"}, {"frequency_cm-1": 66, "symmetry": "B1 (∥ c)", "relative_intensity": 1, "raman_active": true, "kinetic_energy": "Rb 83%"}, {"frequency_cm-1": 69, "symmetry": "A", "relative_intensity": null, "raman_active": true, "kinetic_energy": "O 66%, Rb 24%"}, {"frequency_cm-1": 76, "symmetry": "B3 (∥ a)", "relative_intensity": 0, "raman_active": true, "kinetic_energy": "O 68%, Rb 23%"}, {"frequency_cm-1": 77, "symmetry": "B2 (∥ b)", "relative_intensity": 0, "raman_active": true, "kinetic_energy": "Rb 68%, O 25%"}, {"frequency_cm-1": 81, "symmetry": "B1 (∥ c)", "relative_intensity": 0, "raman_active": true, "kinetic_energy": "Rb 91%"}, {"frequency_cm-1": 84, "symmetry": "A", "relative_intensity": null, "raman_active": true, "kinetic_energy": "Rb 97%"}, {"frequency_cm-1": 86, "symmetry": "B3 (∥ a)", "relative_intensity": 0, "raman_active": true, "kinetic_energy": "Rb 76%, O 22%"}, {"frequency_cm-1": 87, "symmetry": "B1 (∥ c)", "relative_intensity": 1, "raman_active": true, "kinetic_energy": "O 66%, Rb 19%, B 16%"}, {"frequency_cm-1": 101, "symmetry": "B3 (∥ a)", "relative_intensity": 3, "raman_active": true, "kinetic_energy": "Rb 69%, O 23%"}, {"frequency_cm-1": 104, "symmetry": "A", "relative_intensity": null, "raman_active": true, "kinetic_energy": "O 57%, Rb 29%"}, {"frequency_cm-1": 108, "symmetry": "B2 (∥ b)", "relative_intensity": 3, "raman_active": true, "kinetic_energy": "Rb 65%, O 26%"}, {"frequency_cm-1": 110, "symmetry": "B1 (∥ c)", "relative_intensity": 2, "raman_active": true, "kinetic_energy": "Rb 60%, O 32%"}, {"frequency_cm-1": 118, "symmetry": "B2 (∥ b)", "relative_intensity": 0, "raman_active": true, "kinetic_energy": "O 64%, Rb 21%, B 15%"}, {"frequency_cm-1": 139, "symmetry": "A", "relative_intensity": null, "raman_active": true, "kinetic_energy": "O 72%, B 17%"}, {"frequency_cm-1": 150, "symmetry": "B1 (∥ c)", "relative_intensity": 0, "raman_active": true, "kinetic_energy": "O 79%, B 18%"}, {"frequency_cm-1": 157, "symmetry": "B2 (∥ b)", "relative_intensity": 0, "raman_active": true, "kinetic_energy": "O 84%, B 15%"}, {"frequency_cm-1": 173, "symmetry": "A", "relative_intensity": null, "raman_active": true, "kinetic_energy": "O 84%"}, {"frequency_cm-1": 178, "symmetry": "B2 (∥ b)", "relative_intensity": 0, "raman_active": true, "kinetic_energy": "O 87%"}, {"frequency_cm-1": 180, "symmetry": "B3 (∥ a)", "relative_intensity": 0, "raman_active": true, "kinetic_energy": "O 88%"}, {"frequency_cm-1": 187, "symmetry": "B3 (∥ a)", "relative_intensity": 0, "raman_active": true, "kinetic_energy": "O 91%"}, {"frequency_cm-1": 188, "symmetry": "B1 (∥ c)", "relative_intensity": 0, "raman_active": true, "kinetic_energy": "O 93%"}, {"frequency_cm-1": 213, "symmetry": "A", "relative_intensity": null, "raman_active": true, "kinetic_energy": "O 81%, B 19%"}, {"frequency_cm-1": 227, "symmetry": "B1 (∥ c)", "relative_intensity": 0, "raman_active": true, "kinetic_energy": "O 90%"}, {"frequency_cm-1": 253, "symmetry": "B2 (∥ b)", "relative_intensity": 0, "raman_active": true, "kinetic_energy": "O 92%"}, {"frequency_cm-1": 263, "symmetry": "A", "relative_intensity": null, "raman_active": true, "kinetic_energy": "O 89%"}, {"frequency_cm-1": 280, "symmetry": "B3 (∥ a)", "relative_intensity": 0, "raman_active": true, "kinetic_energy": "O 82%, B 18%"}, {"frequency_cm-1": 294, "symmetry": "B1 (∥ c)", "relative_intensity": 0, "raman_active": true, "kinetic_energy": "O 80%, B 20%"}, {"frequency_cm-1": 309, "symmetry": "B2 (∥ b)", "relative_intensity": 0, "raman_active": true, "kinetic_energy": "O 87%"}, {"frequency_cm-1": 319, "symmetry": "B2 (∥ b)", "relative_intensity": 0, "raman_active": true, "kinetic_energy": "O 82%, B 18%"}, {"frequency_cm-1": 324, "symmetry": "B3 (∥ a)", "relative_intensity": 0, "raman_active": true, "kinetic_energy": "O 87%"}, {"frequency_cm-1": 330, "symmetry": "A", "relative_intensity": null, "raman_active": true, "kinetic_energy": "O 79%, B 21%"}, {"frequency_cm-1": 364, "symmetry": "B1 (∥ c)", "relative_intensity": 0, "raman_active": true, "kinetic_energy": "O 82%, B 18%"}, {"frequency_cm-1": 425, "symmetry": "A", "relative_intensity": null, "raman_active": true, "kinetic_energy": "O 90%"}, {"frequency_cm-1": 429, "symmetry": "B3 (∥ a)", "relative_intensity": 0, "raman_active": true, "kinetic_energy": "O 94%"}, {"frequency_cm-1": 434, "symmetry": "B1 (∥ c)", "relative_intensity": 0, "raman_active": true, "kinetic_energy": "O 93%"}, {"frequency_cm-1": 453, "symmetry": "B2 (∥ b)", "relative_intensity": 0, "raman_active": true, "kinetic_energy": "O 89%"}, {"frequency_cm-1": 463, "symmetry": "B3 (∥ a)", "relative_intensity": 0, "raman_active": true, "kinetic_energy": "O 86%"}, {"frequency_cm-1": 463, "symmetry": "B1 (∥ c)", "relative_intensity": 1, "raman_active": true, "kinetic_energy": "O 83%, B 17%"}, {"frequency_cm-1": 470, "symmetry": "A", "relative_intensity": null, "raman_active": true, "kinetic_energy": "O 81%, B 19%"}, {"frequency_cm-1": 487, "symmetry": "B2 (∥ b)", "relative_intensity": 0, "raman_active": true, "kinetic_energy": "O 84%, B 16%"}, {"frequency_cm-1": 493, "symmetry": "B3 (∥ a)", "relative_intensity": 0, "raman_active": true, "kinetic_energy": "O 85%"}, {"frequency_cm-1": 515, "symmetry": "B3 (∥ a)", "relative_intensity": 0, "raman_active": true, "kinetic_energy": "O 59%, B 41%"}, {"frequency_cm-1": 517, "symmetry": "A", "relative_intensity": null, "raman_active": true, "kinetic_energy": "O 72%, B 28%"}, {"frequency_cm-1": 532, "symmetry": "B2 (∥ b)", "relative_intensity": 5, "raman_active": true, "kinetic_energy": "O 70%, B 30%"}, {"frequency_cm-1": 549, "symmetry": "B1 (∥ c)", "relative_intensity": 5, "raman_active": true, "kinetic_energy": "O 69%, B 31%"}, {"frequency_cm-1": 558, "symmetry": "A", "relative_intensity": null, "raman_active": true, "kinetic_energy": "O 73%, B 27%"}, {"frequency_cm-1": 559, "symmetry": "B3 (∥ a)", "relative_intensity": 0, "raman_active": true, "kinetic_energy": "O 67%, B 33%"}, {"frequency_cm-1": 590, "symmetry": "B2 (∥ b)", "relative_intensity": 0, "raman_active": true, "kinetic_energy": "O 70%, B 30%"}, {"frequency_cm-1": 614, "symmetry": "B1 (∥ c)", "relative_intensity": 0, "raman_active": true, "kinetic_energy": "O 65%, B 35%"}, {"frequency_cm-1": 652, "symmetry": "A", "relative_intensity": null, "raman_active": true, "kinetic_energy": "O 53%, B 47%"}, {"frequency_cm-1": 659, "symmetry": "B1 (∥ c)", "relative_intensity": 0, "raman_active": true, "kinetic_energy": "O 73%, B 27%"}, {"frequency_cm-1": 661, "symmetry": "B2 (∥ b)", "relative_intensity": 0, "raman_active": true, "kinetic_energy": "B 65%, O 35%"}, {"frequency_cm-1": 681, "symmetry": "B3 (∥ a)", "relative_intensity": 0, "raman_active": true, "kinetic_energy": "B 62%, O 38%"}, {"frequency_cm-1": 683, "symmetry": "B1 (∥ c)", "relative_intensity": 0, "raman_active": true, "kinetic_energy": "B 77%, O 23%"}, {"frequency_cm-1": 685, "symmetry": "B3 (∥ a)", "relative_intensity": 10, "raman_active": true, "kinetic_energy": "B 77%, O 23%"}, {"frequency_cm-1": 686, "symmetry": "B2 (∥ b)", "relative_intensity": 1, "raman_active": true, "kinetic_energy": "B 53%, O 47%"}, {"frequency_cm-1": 712, "symmetry": "A", "relative_intensity": null, "raman_active": true, "kinetic_energy": "B 58%, O 42%"}, {"frequency_cm-1": 732, "symmetry": "A", "relative_intensity": null, "raman_active": true, "kinetic_energy": "B 54%, O 46%"}, {"frequency_cm-1": 745, "symmetry": "B3 (∥ a)", "relative_intensity": 0, "raman_active": true, "kinetic_energy": "O 85%"}, {"frequency_cm-1": 748, "symmetry": "B1 (∥ c)", "relative_intensity": 0, "raman_active": true, "kinetic_energy": "B 55%, O 45%"}, {"frequency_cm-1": 754, "symmetry": "B2 (∥ b)", "relative_intensity": 1, "raman_active": true, "kinetic_energy": "O 62%, B 38%"}, {"frequency_cm-1": 755, "symmetry": "B1 (∥ c)", "relative_intensity": 6, "raman_active": true, "kinetic_energy": "O 84%, B 16%"}, {"frequency_cm-1": 759, "symmetry": "B3 (∥ a)", "relative_intensity": 0, "raman_active": true, "kinetic_energy": "O 59%, B 41%"}, {"frequency_cm-1": 769, "symmetry": "A", "relative_intensity": null, "raman_active": true, "kinetic_energy": "O 85%, B 15%"}, {"frequency_cm-1": 770, "symmetry": "B2 (∥ b)", "relative_intensity": 10, "raman_active": true, "kinetic_energy": "O 73%, B 27%"}, {"frequency_cm-1": 807, "symmetry": "B3 (∥ a)", "relative_intensity": 2, "raman_active": true, "kinetic_energy": "O 78%, B 22%"}, {"frequency_cm-1": 827, "symmetry": "B2 (∥ b)", "relative_intensity": 9, "raman_active": true, "kinetic_energy": "O 63%, B 37%"}, {"frequency_cm-1": 833, "symmetry": "B1 (∥ c)", "relative_intensity": 3, "raman_active": true, "kinetic_energy": "O 66%, B 34%"}, {"frequency_cm-1": 875, "symmetry": "A", "relative_intensity": null, "raman_active": true, "kinetic_energy": "B 69%, O 31%", "motion": "stretches B–O"}, {"frequency_cm-1": 887, "symmetry": "B3 (∥ a)", "relative_intensity": 83, "raman_active": true, "kinetic_energy": "B 60%, O 40%", "motion": "stretches B–O"}, {"frequency_cm-1": 896, "symmetry": "B2 (∥ b)", "relative_intensity": 95, "raman_active": true, "kinetic_energy": "B 69%, O 31%", "motion": "stretches B–O"}, {"frequency_cm-1": 931, "symmetry": "A", "relative_intensity": null, "raman_active": true, "kinetic_energy": "B 56%, O 44%", "motion": "stretches B–O"}, {"frequency_cm-1": 942, "symmetry": "B1 (∥ c)", "relative_intensity": 32, "raman_active": true, "kinetic_energy": "B 65%, O 35%", "motion": "stretches B–O"}, {"frequency_cm-1": 964, "symmetry": "B1 (∥ c)", "relative_intensity": 100, "raman_active": true, "kinetic_energy": "B 61%, O 39%", "motion": "stretches B–O"}, {"frequency_cm-1": 964, "symmetry": "A", "relative_intensity": null, "raman_active": true, "kinetic_energy": "B 52%, O 48%", "motion": "stretches B–O"}, {"frequency_cm-1": 965, "symmetry": "B3 (∥ a)", "relative_intensity": 20, "raman_active": true, "kinetic_energy": "B 50%, O 50%", "motion": "stretches B–O"}, {"frequency_cm-1": 968, "symmetry": "A", "relative_intensity": null, "raman_active": true, "kinetic_energy": "O 66%, B 34%", "motion": "stretches B–O"}, {"frequency_cm-1": 969, "symmetry": "B2 (∥ b)", "relative_intensity": 16, "raman_active": true, "kinetic_energy": "B 50%, O 50%", "motion": "stretches B–O"}, {"frequency_cm-1": 1025, "symmetry": "B1 (∥ c)", "relative_intensity": 3, "raman_active": true, "kinetic_energy": "O 51%, B 49%", "motion": "stretches B–O"}, {"frequency_cm-1": 1029, "symmetry": "B2 (∥ b)", "relative_intensity": 10, "raman_active": true, "kinetic_energy": "O 64%, B 36%", "motion": "stretches B–O"}, {"frequency_cm-1": 1072, "symmetry": "B3 (∥ a)", "relative_intensity": 13, "raman_active": true, "kinetic_energy": "O 72%, B 28%", "motion": "stretches B–O"}, {"frequency_cm-1": 1094, "symmetry": "A", "relative_intensity": null, "raman_active": true, "kinetic_energy": "O 79%, B 21%", "motion": "stretches B–O"}, {"frequency_cm-1": 1100, "symmetry": "B1 (∥ c)", "relative_intensity": 33, "raman_active": true, "kinetic_energy": "O 77%, B 23%", "motion": "stretches B–O"}, {"frequency_cm-1": 1101, "symmetry": "B2 (∥ b)", "relative_intensity": 50, "raman_active": true, "kinetic_energy": "O 59%, B 41%", "motion": "stretches B–O"}, {"frequency_cm-1": 1107, "symmetry": "B3 (∥ a)", "relative_intensity": 0, "raman_active": true, "kinetic_energy": "B 71%, O 29%", "motion": "stretches B–O"}, {"frequency_cm-1": 1261, "symmetry": "A", "relative_intensity": null, "raman_active": true, "kinetic_energy": "B 63%, O 37%", "motion": "stretches B–O"}, {"frequency_cm-1": 1276, "symmetry": "B3 (∥ a)", "relative_intensity": 7, "raman_active": true, "kinetic_energy": "B 67%, O 33%", "motion": "stretches B–O"}, {"frequency_cm-1": 1280, "symmetry": "B1 (∥ c)", "relative_intensity": 88, "raman_active": true, "kinetic_energy": "B 65%, O 35%", "motion": "stretches B–O"}, {"frequency_cm-1": 1296, "symmetry": "B2 (∥ b)", "relative_intensity": 80, "raman_active": true, "kinetic_energy": "B 66%, O 34%", "motion": "stretches B–O"}, {"frequency_cm-1": 1325, "symmetry": "B1 (∥ c)", "relative_intensity": 55, "raman_active": true, "kinetic_energy": "B 74%, O 26%", "motion": "stretches B–O"}, {"frequency_cm-1": 1330, "symmetry": "B2 (∥ b)", "relative_intensity": 88, "raman_active": true, "kinetic_energy": "B 73%, O 27%", "motion": "stretches B–O"}, {"frequency_cm-1": 1339, "symmetry": "A", "relative_intensity": null, "raman_active": true, "kinetic_energy": "B 75%, O 25%", "motion": "stretches B–O"}, {"frequency_cm-1": 1359, "symmetry": "B2 (∥ b)", "relative_intensity": 29, "raman_active": true, "kinetic_energy": "B 78%, O 22%", "motion": "stretches B–O"}, {"frequency_cm-1": 1372, "symmetry": "B3 (∥ a)", "relative_intensity": 2, "raman_active": true, "kinetic_energy": "B 71%, O 29%", "motion": "stretches B–O"}, {"frequency_cm-1": 1379, "symmetry": "A", "relative_intensity": null, "raman_active": true, "kinetic_energy": "B 78%, O 22%", "motion": "stretches B–O"}, {"frequency_cm-1": 1393, "symmetry": "B1 (∥ c)", "relative_intensity": 72, "raman_active": true, "kinetic_energy": "B 77%, O 23%", "motion": "stretches B–O"}, {"frequency_cm-1": 1397, "symmetry": "B3 (∥ a)", "relative_intensity": 1, "raman_active": true, "kinetic_energy": "B 71%, O 29%", "motion": "stretches B–O"}, {"frequency_cm-1": 1402, "symmetry": "A", "relative_intensity": null, "raman_active": true, "kinetic_energy": "B 73%, O 27%", "motion": "stretches B–O"}, {"frequency_cm-1": 1454, "symmetry": "B1 (∥ c)", "relative_intensity": 0, "raman_active": true, "kinetic_energy": "B 69%, O 31%", "motion": "stretches B–O"}, {"frequency_cm-1": 1483, "symmetry": "B2 (∥ b)", "relative_intensity": 3, "raman_active": true, "kinetic_energy": "B 67%, O 33%", "motion": "stretches B–O"}, {"frequency_cm-1": 1497, "symmetry": "B3 (∥ a)", "relative_intensity": 0, "raman_active": true, "kinetic_energy": "B 69%, O 31%", "motion": "stretches B–O"}]}, "ground_state": {"method": "r²SCAN", "program": "dft", "energy_above_hull_meV_per_atom": 1, "magnetic_order": "none"}, "notes_on_the_results": {"notes": ["The second strongest line, at 896 cm⁻¹, is 95% as strong as the strongest, so a small error could make them change places.", "The Born charges, as means over directions and each element's atoms, are 1.25 for Rb, 2.21 for B and −1.58 for O. A line's dipole needn't follow from the mean Born charges, since their principal values run from 0.77 to 3.12 for B and from −2.77 to −0.66 for O."]}, "run_times": {"this_property": ["r²SCAN DFPT Γ-point phonons, permittivity and Born charges with their ground state (36 atoms, 24 k-points, further k-points of its own for the field's response): 1.7 min on 16 vCPUs (Intel Xeon)."]}}